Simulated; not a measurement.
{"formula": "TiVWCr", "space_group": "F-43m", "property": "optical response and colour of a metal", "method": {"name": "r²SCAN", "program": "dft", "known_error": "In our tests on 21 metals, its reflectance near 633 nm missed the measured one by 4 percentage points in the median, but by 19 to 28 in copper, TiN and AuAl₂, and in an earlier test by 38 in VN."}, "notes": ["The spectrum is that of independent particles, without local fields or spin–orbit coupling. The free electrons' damping isn't calculated, but taken as 0.1 eV. The transitions between bands are smeared by 0.1 eV, and their lifetimes, which would smooth peaks and dips, are left out.", "A reflectance is a flat surface's at normal incidence, and the colour is that of its mirror reflection in daylight. They and ε are means over polarisations. The film is free-standing and has that mean ε, and the sunlight is AM1.5G. The sphere is far smaller than the wavelength, and a value for a range is a mean over photon energy. The dip is the lowest clear local minimum from 390 to 750 nm, and its place is only rough.", "These are the figures of the magnetic order that is given, and can change much with that order. The plasma energy and colour can be far off if the moments are false. Its magnetic order, with its orbitals, has less symmetry than the structure, and so adds to any difference between polarisations. Domains, or warmth, would average that part out.", "The lowest plasmon is taken as the first energy at which ε₁ rises through zero with an ε₂ under 2, or under 5 if that zero is sharp. The strongest peak of energy loss can lie far higher. Over 8 eV ε₁ often grazes zero, so the plasmon can be many eV wide, and another zero could have counted. Its energy hasn't been tested against measurement.", "The remaining notes are on the crystal's structure and ground state.", "r²SCAN puts the magnetic metals Cr, Fe and Co too low in energy beside many of their compounds, so one that has been made can seem unstable, most of all where that element is among its competing phases.", "r²SCAN can give a metal moments that are too large, or that the real one lacks, and can choose the wrong order."], "caution": "The crystal's structure or ground state is in some doubt; see the notes after the results.", "values": {"unscreened_plasma_energy_of_free_electrons_eV": 4.37, "polarisation_of_plasmon_and_onset": "in the direction in which the crystal conducts best", "lowest_plasmon_eV": 10.53, "interband_onset_eV": null, "reflectance_percent": {"450 nm": 55, "550 nm": 55, "633 nm": 52, "650 nm": 52}, "permittivity_at_633_nm": {"ε1": 6.9, "ε2": 23}, "dip_in_reflectance": {"wavelength_nm": 650, "reflectance_percent": 52}, "interband_ε2": {"0.5 eV": 110, "0.75 eV": 68, "1 eV": 49, "1.25 eV": 27, "1.5 eV": 21, "2 eV": 23, "3 eV": 23, "5 eV": 16}, "colour_CIELAB": {"L*": 79, "a*": -2, "b*": -1, "C*": 2}, "sunlight_absorbed_by_an_opaque_piece_percent": 39, "daylight_through_a_10_nm_film_percent": 17, "width_of_hyperbolic_range_eV": null, "absorption_of_a_small_sphere_in_water_um2_per_um3": {"400 to 700 nm": 9.9, "700 to 1350 nm": 5.1}, "mean_interband_ε2_from_800_to_2500_nm": 51}, "structure": {"cell": {"a": 6.119}, "sites": [["Ti", "4a", 0, 0, 0], ["V", "4c", 0.25, 0.25, 0.25], ["W", "4b", 0.5, 0.5, 0.5], ["Cr", "4d", 0.75, 0.75, 0.75]], "relaxed_in": "r²SCAN", "starting_structure": "a calculated one from the Alexandria database"}, "ground_state": {"method": "r²SCAN", "program": "dft", "energy_above_hull_meV_per_atom": 100, "magnetic_order": "antiferromagnetic"}, "notes_on_the_results": {"notes": ["The free electrons' plasma energy is 4.37 eV (4.7 at 55° from c, 4.2 at 37° from c and 4.2 at 39° from a). The plasmon is given for light polarised in the direction in which the crystal conducts best. That polarisation's ε₁ first rises through zero at 1.64 eV, but with an ε₂ of 20 that is too damped to count as a plasmon. The lowest zero that is sharp, or has little loss, is the plasmon at 10.53 eV.", "Up to 8 eV, the mean ε₂ of the transitions between bands has a local peak of 26 at 2.3 eV. For light polarised in the direction in which the crystal conducts best, the ε₂ of the transitions between bands is already over 1 at 0.3 eV, the lowest energy that is looked at, so no onset is given. A clear window, in which it stays under 1 just above the plasmon, is looked for only where the plasmon lies under 5 eV.", "The absorption of a small sphere of it in water has no strong, clear peak between 0.5 and 5 eV, but rises to 27 μm² per μm³ by 5 eV. The sphere's plasmon needs ε₁ near −3.5 and a small ε₂.", "From 3.33 eV to 3.45 eV, ε₁ is negative for one polarisation and positive for another, and that is the widest of several such stretches. But to count as hyperbolic it has to be larger in size than ε₂ in both, and no such range is 0.05 eV wide. Within that stretch it comes nearest at 3.44 eV, where ε is −0.40 + 21i at 35° from a and 0.43 + 23i at 55° from c.", "The order of its spins splits polarisations that the structure makes alike, so its contrast between polarisations and any hyperbolic range may owe something to that order, and aren't given as values.", "The remaining notes are on the crystal's structure and ground state.", "In its magnetic order, a distortion strains the crystal by up to 0.9% and shifts atoms by up to 0.02 Å, which is averaged out in the structure that is given."]}, "run_times": {"this_property": ["r²SCAN single point with independent-particle optics (8 atoms, 864 k-points, 131 bands, k·p interpolation between the k-points, spin-polarised): 61 s on 16 vCPUs (AMD EPYC)."]}}